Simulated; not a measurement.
{"formula": "Mn2RhPd9", "space_group": "P4/mmm", "property": "plasma frequency and Fermi velocity", "method": {"name": "r²SCAN", "program": "The DFT code and BoltzTraP2 26.3.1", "known_error": "In our tests on 28 metals, its plasma frequencies missed the measured ones by 13% in the median and were mostly too high, most of all in the magnets Fe and FeSn, at 1.7 and 2.6 times the measured."}, "notes": ["BoltzTraP2 interpolated the bands from 760 irreducible k-points. The sums over the Fermi surface are at 300 K, without spin–orbit coupling. The plasma frequency is Drude's, unscreened. All electrons are taken to have one mean free path λ, which isn't calculated. Correlations that make electrons heavier are left out.", "These are the figures of the magnetic order that is given, and can change much with that order.", "The remaining notes are on the crystal's structure and ground state.", "r²SCAN can give a metal moments that are too large, or that the real one lacks, and can choose the wrong order."], "caution": "The crystal's structure or ground state is in some doubt; see the notes after the results.", "values": {"plasma_frequency_eV": 5.17, "rms_fermi_velocity_1e5_m_per_s": 4.36, "resistivity_times_mean_free_path_1e-16_ohm_m2": 10.6, "lowest_plasma_frequency_eV": 4.68, "highest_plasma_frequency_eV": 5.4, "resistivity_times_mean_free_path_along_best_axis_1e-16_ohm_m2": 9.33, "resistivity_times_mean_free_path_along_worst_axis_1e-16_ohm_m2": 14.8, "spin_polarisation_of_current_percent": 45}, "structure": {"cell": {"a": 3.889, "c": 11.761}, "sites": [["Mn", "2g", 0, 0, 0.3354], ["Rh", "1a", 0, 0, 0], ["Pd", "1c", 0.5, 0.5, 0], ["Pd", "2e", 0, 0.5, 0.5], ["Pd", "2h", 0.5, 0.5, 0.3329], ["Pd", "4i", 0, 0.5, 0.1662]], "relaxed_in": "r²SCAN", "starting_structure": "a calculated one from the Alexandria database"}, "ground_state": {"method": "r²SCAN", "program": "dft", "energy_above_hull_meV_per_atom": 38, "magnetic_order": "ferromagnetic"}, "notes_on_the_results": {"notes": ["The plasma frequency is 5.40 eV in the ab plane and 4.68 along c, with a root mean square of 5.17.", "The resistivity times λ is 9.33 × 10⁻¹⁶ Ω m² in the ab plane and 14.8 along c, with a harmonic mean of 10.6.", "The mean plasma frequency is 4.40 eV for the majority spin and 2.71 eV for the minority spin, which add in squares. In these sums the two spins have 0.16 and 0.63 states per eV and atom, with root-mean-square velocities of 8.18 and 2.57 × 10⁵ m/s. With one relaxation time, the current's spin polarisation is 45%, in favour of the majority spin.", "The remaining notes are on the crystal's structure and ground state.", "The ground state leaves out spin–orbit coupling, which is strong on Rh, and can change or remove the moments, and with them the order and any gap."]}, "run_times": {"this_property": ["r²SCAN single point with band energies, 9 runs (12 atoms, 486 k-points, spin-polarised): from 17 s (bands at 56 k-points) to 66 s (bands at 320 k-points) on 16 vCPUs (AMD EPYC), summing to 6.2 min.", "BoltzTraP2, band interpolation and Boltzmann transport, 4 runs (12 atoms): from 23 s (26 bands, 56 irreducible k-points) to 37 s (27 bands, 760 irreducible k-points) on 4 vCPUs (Intel Xeon), summing to 2.0 min.", "Together these used 1.8 vCPU-hours."]}}